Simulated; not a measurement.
{"formula": "Ba(PF6)2", "space_group": "P1", "property": "relaxed structure and formation energy", "method": {"name": "r²SCAN+rVV10", "program": "dft", "known_error": "On layered crystals in our tests, it missed measured formation enthalpies by 0.08 eV per atom and volumes by 1.9% on average; but in 131 F-rich crystals, r²SCAN+rVV10, mostly without a U, made every volume smaller than the measured one, by 6% on average. Its competing phases and elements may have used any of our builds. Put on one zero, their energies agreed within 0.13 meV per atom in nine of ten, but about one magnetic run in fifty ended in another state."}, "notes": ["The hull is built from a list of measured and predicted phases of these elements, in the same method. Most of those were relaxed by a learned potential and then loosely by DFT, which in a few left the potential's cell as it was.", "A label such as P1 counts that element's sites, in the structure's order.", "The formation energy is relative to bcc Ba, black P (measured enthalpies usually start from red P or else from white P, which lies higher) and F₂ molecules.", "The gap of a halide in r²SCAN+rVV10 is typically 25 to 35% too narrow, by our tests."], "caution": "Some of these results are doubtful; see the notes after them.", "structure": {"cell": {"a": 4.882, "b": 5.212, "c": 9.228, "alpha": 76.11, "beta": 74.83, "gamma": 61.99}, "sites": [["Ba", "1a", 0, 0, 0], ["P", "1a", 0.3052, 0.31, 0.2643], ["P", "1a", 0.3079, 0.4551, 0.7344], ["F", "1a", -0.031, 0.5045, 0.206], ["F", "1a", 0.0322, 0.5308, 0.8964], ["F", "1a", 0.0827, 0.7476, 0.6496], ["F", "1a", 0.1663, 0.1443, 0.4027], ["F", "1a", 0.2491, 0.5617, 0.3493], ["F", "1a", 0.1457, 0.2701, 0.7053], ["F", "1a", 0.459, 0.6256, 0.7912], ["F", "1a", 0.3771, 1.0622, 0.1544], ["F", "1a", 0.4601, 0.4747, 0.1029], ["F", "1a", 0.5193, 0.1521, 0.8441], ["F", "1a", 0.5766, 0.3668, 0.5955], ["F", "1a", 0.6604, 0.1162, 0.2947]], "relaxed_in": "r²SCAN+rVV10", "before_relaxation": {"source": "a guess, made by putting other elements into another crystal's structure, and relaxing or resizing it with learned potentials", "space_group": "P1", "cell": {"a": 5.185, "b": 5.257, "c": 9.08, "alpha": 76.27, "beta": 80.25, "gamma": 60.7}, "sites": [["Ba", "1a", 0, 0, 0], ["P", "1a", 0.3241, 0.2626, 0.2414], ["P", "1a", 0.3384, 0.4613, 0.7008], ["F", "1a", 0.0158, 0.4221, 0.1495], ["F", "1a", 0.0794, 0.4493, 0.8411], ["F", "1a", 0.0838, 0.7458, 0.6133], ["F", "1a", 0.198, 0.0914, 0.3699], ["F", "1a", 0.1981, 0.547, 0.317], ["F", "1a", 0.2984, 0.2385, 0.6289], ["F", "1a", 0.3781, 0.6698, 0.7975], ["F", "1a", 0.4509, 0.9934, 0.1386], ["F", "1a", 0.4563, 0.4386, 0.0915], ["F", "1a", 0.5855, 0.1679, 0.8135], ["F", "1a", 0.5961, 0.4673, 0.5838], ["F", "1a", 0.6414, 0.1088, 0.3075]]}}, "values": {"formation_energy_eV_per_atom": -3.177, "energy_above_hull_meV_per_atom": 0, "cohesive_energy_eV_per_atom": 4.51, "band_gap_eV": 8.48, "gap_is_direct": false, "least_direct_gap_eV": 8.52, "density_g_per_cm3": 3.58, "volume_Å3_per_atom": 13.21, "magnetic_order": "none", "dimensions_of_bonding": 2, "is_polar": true, "nearest_neighbours_Å": {"P–F": 1.55, "Ba–F": 2.75}, "neighbours": {"Ba": "12 F at 2.75 to 2.93 Å [3 more F at 3.53 to 3.60 Å]", "P1 and P2": "6 F at 1.55 to 1.71 Å", "F1, F6, F7 and F12": "1 P at 1.61 to 1.63 Å and 1 Ba at 2.82 to 2.86 Å", "F2, F8, F9 and F10": "1 P at 1.68 to 1.71 Å and 2 Ba at 2.75 to 2.93 Å", "F3, F4, F5 and F11": "1 P at 1.55 to 1.57 Å"}, "lowest_mixture_of_other_formulas": [{"formula": "Ba(PF6)F", "space_group": "P-1", "share_of_atoms": 0.6, "formation_energy_eV_per_atom": -3.394, "structure_is_by_analogy": true}, {"formula": "PF5", "space_group": "P6_3/mmc", "share_of_atoms": 0.4, "formation_energy_eV_per_atom": -2.827, "structure_is_from": "the Materials Project"}], "energy_above_that_mixture_meV_per_atom": -10}, "notes_on_the_results": {"notes": ["DFT reaches this structure both by itself and after a learned potential has taken the relaxation's first steps. No distortion of lower symmetry was looked for, except any that an order of spins or orbitals brings, so the crystal may be unstable against one.", "The crystal's relaxation moved far from the starting structure.", "Through its 12 F, Ba shares faces with 2 P, edges with 2 Ba and 2 P, and corners with 4 Ba and 2 P. Through its 6 F, each P shares a face with 1 Ba, an edge with 1 Ba, and a corner with 1 Ba.", "The strongest bonds, judged by their lengths, form layers, and the shortest contact between those is F–F at 2.77 Å.", "Learned potentials relaxed some other structures of this formula and put them higher, and DFT didn't calculate them, so one may still be lower.", "No moments survive from a start with parallel spins.", "The band gap is indirect, from the zone-boundary point k = (0, 0.5, 0.5) to Γ. The least direct gap lies at Γ. Here k is in the reciprocal axes of the conventional cell."]}, "run_times": {"relaxation_and_ground_state": ["The learned potential PET-MAD, first guess at the structure, which DFT may not use (15 atoms): 16 s on 4 vCPUs (AMD EPYC).", "r²SCAN+rVV10 single point, 2 runs (15 atoms, 60 k-points, spin-polarised): 13 s each on 16 vCPUs (AMD EPYC).", "r²SCAN+rVV10 relaxation, 4 runs (15 atoms): from 4 s (32 k-points, 2 steps) to 18 s (192 k-points, 2 steps) on 16 vCPUs (AMD EPYC), summing to 53 s.", "r²SCAN+rVV10 single point with band energies, 2 runs (15 atoms, 60 k-points): 9 s (bands at 14 k-points) and 22 s (bands at 176 k-points) on 16 vCPUs (AMD EPYC).", "Together these used 30 vCPU-minutes."]}}